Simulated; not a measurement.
{"conductor": "Mo (bcc)", "boundary": "Σ5 (210)[001] symmetric tilt boundary", "disorientation_deg": 36.9, "guest": "Cu", "series": ["The resistance that guests add to the Σ5 (210)[001] symmetric tilt boundary of Mo (bcc)", "The resistance that Cu adds to conductors' grain boundaries"], "method": "Landauer transmission at zero bias between two semi-infinite perfect crystals, from plane-wave PAW DFT in our DFT code, in r²SCAN, PBEsol and LAK (the meta-GGA of Lebeda, Aschebrock and Kümmel), all on one structure. The junction's potential comes from a slab of 277 atoms, with about 15 Å or more of each crystal, k-points that span 38 Å or more, a Gaussian smearing of 0.1 eV and no search for lower electronic states. Each crystal's potential comes from a bulk run of its own. The plane waves fade out smoothly around 450 eV in r²SCAN, 360 eV in PBEsol and 570 eV in LAK. The conductance per area, G, is averaged over the electrons' energies at 300 K, with the atoms at rest, and is summed over 352 inequivalent k-points in r²SCAN, which the program refined. With G₁ and G₂ the perfect crystals' ballistic conductances, the specific resistance is 1/G − (1/G₁ + 1/G₂)/2, a formula that takes the arriving electrons' directions to be randomised. 1 fΩ m² is 10⁻¹⁵ Ω m². Those sizes and methods are of the cell with 1.13 guests per nm². The clean boundary has the same cutoffs, in its own repeat.", "structure_found_by": "The clean boundary is flat, ordered and at 0 K. 8,089 trials on interatomic potentials, ranked by the learned potential PET-MAD, proposed its forms. r²SCAN relaxed the best in a periodic bicrystal, whose boundaries are about 13 Å apart, and this is the lowest that ended soundly, or the simplest that ties with it. It was then set between two perfect crystals at r²SCAN's lattice, which were held at the offset of that bicrystal's grains, and r²SCAN relaxed the 19 Å between them again, in a slab with about 7 Å or more of each. At 1.13 guests per nm², a learned potential proposed the guest's sites, r²SCAN relaxed 8 of them, and the lowest sound one was taken. Every cell was relaxed as a bicrystal with guests at one of its two boundaries, whose grains could part and slide, and then between perfect crystals as the clean one was. The guests are an ordered array, and not a random one. The dilute guest had no moment over 0.1 μB, so no cell has spin.", "tests": "On 15 ordered grain boundaries in 11 conductors, 25 Å of each crystal in the slab changed the resistance by at most 0.5%. Relaxing a region about 10 Å thicker around each of those boundaries changed its resistance by at most 2%. As a second code, SIESTA with TBtrans repeated 200 of our smaller ordered boundaries in PBEsol, on the same structures and by the same formula. Of those, 95 had a guest, and 183 were drawn at random. It gave no result on 2 more. Our DFT code's whole resistance differed from SIESTA's by a median 1.3%, and by at most 20%. In seven null tests, in which the guest was the host's own atom in a shaken supercell, the resistance came within 1.5% of the clean boundary's, and our margin for a real change is twice that. Without the refined run, what the guests add in the main method moved by a median 0.2% of the clean boundary's resistance, and by at most 3%, in 51 cells of 19 cases. A null test at copper's coherent twin was then 3.6% off, so without that run the margin is 7% at a boundary that reflects under a tenth.", "lab_check": "We found no usable measurement of what a known amount of an impurity adds to a boundary's resistance. On elemental metals' clean boundaries this method missed its lab check, as in earlier studies, since real polycrystals resisted up to several times as much.", "the_dilute_site": {"about": "In r²SCAN, PBEsol and RPBE, on r²SCAN's structures, scaled to each method's lattice, at a fixed length and at 0 K. A negative energy favours the boundary over the guest's lowest site in the bulk. In 20 tests, twice the area moved such an energy by about 0.04 eV on average (3 to 6% of the mean size), and by 0.2 eV at most. The lab check above isn't of these energies.", "sort": "in place of Mo", "distance_from_the_boundary's_plane_A": 0.58, "segregation_energy_eV": {"r²SCAN": -1.05, "PBEsol": -0.99, "RPBE": -0.9}}, "by_coverage": [{"guests_per_nm2": 1.13, "guests'_spacing_along_their_rows_and_between_those_A": [7.0, 12.6], "doubts": ["Some of these results are doubtful; see the notes after them."], "results": {"r²SCAN": {"specific_resistance_fOhm_m2": 0.918, "conductance_per_fOhm_m2": 0.5736, "perfect_crystal's_ballistic_conductance_per_fOhm_m2": 1.21, "percent_of_channels_reflected": 52.7, "program's_estimate_of_the_k_sum's_error_in_the_conductance_percent": 0.9}, "PBEsol": {"specific_resistance_fOhm_m2": 0.874, "conductance_per_fOhm_m2": 0.5979, "perfect_crystal's_ballistic_conductance_per_fOhm_m2": 1.25, "percent_of_channels_reflected": 52.3, "program's_estimate_of_the_k_sum's_error_in_the_conductance_percent": 0.8}, "LAK": {"specific_resistance_fOhm_m2": 0.974, "conductance_per_fOhm_m2": 0.5462, "perfect_crystal's_ballistic_conductance_per_fOhm_m2": 1.17, "percent_of_channels_reflected": 53.2, "program's_estimate_of_the_k_sum's_error_in_the_conductance_percent": 0.8}}, "clean_boundary's_specific_resistance_fOhm_m2": {"r²SCAN": 0.946, "PBEsol": 0.908, "LAK": 0.991}, "added_resistance_fOhm_m2": {"r²SCAN": -0.028, "PBEsol": -0.034, "LAK": -0.018}, "added_as_percent_of_the_clean": {"r²SCAN": -3, "PBEsol": -4, "LAK": -2}, "agreement": "The change is within our margin of 3% in some of the methods.", "in_r²SCAN": {"guest's_neighbours_within_1.25_times_its_shortest_bonds_A": {"Mo": [2.49, 2.5, 2.54, 2.54, 2.55, 2.7, 2.7, 2.8, 2.82, 2.87]}, "widening_over_the_clean_boundary_A": -0.05, "grains'_slide_from_the_start_A": 0.11, "largest_change_in_a_distance_under_3.5_A_from_the_start_A": 0.03, "guest's_Bader_charge_e": -0.63}, "notes_on_the_results": {"doubts": ["In r²SCAN and PBEsol and LAK this cell or the clean one lacks the second, refined self-consistent run, so their difference is less sure."]}}], "the_boundary": {"about": "In r²SCAN, for the clean boundary in the periodic bicrystal. A bond joins atoms within 3.8 Å. An atom is disturbed if its neighbours lie, as a root mean square, over a tenth of the shortest bond from their places in either grain.", "lattice_constants_A": [3.151, 3.151, 3.151], "energy_J_m2": 2.16, "excess_volume_A3_per_A2": 0.24, "repeat's_area_A2": 88.8, "the_boundary's_plane_is": "no mirror or glide plane", "disturbed_atoms_per_nm2": 34.9, "net_bonds_missing_per_nm2": 2.3, "shortest_distances_A": {"bicrystal": {"Mo–Mo": 2.51}, "bulk": {"Mo–Mo": 2.73}}}, "structure_at_1.13_guests_per_nm2": {"guest's_place_among_the_atoms_between_counted_from_0": 52, "repeat_in_the_plane_A": [[12.6031, 0.0, 0.0], [0.0, 7.0453, 0.0]], "lower_crystal": {"fills_the_heights_below_A": 3.379, "vectors_A": [[3.1508, 0.0, 0.0], [0.0, 7.0453, 0.0], [-1.5754, 2.1136, 0.7045]], "atoms_A": [["Mo", 2.384, 0.0, 6.549]]}, "atoms_between_A": [["Mo", 8.684, 5.637, 3.732], ["Mo", 11.835, 5.635, 3.729], ["Mo", 2.384, 5.635, 3.729], ["Mo", 5.535, 5.637, 3.733], ["Mo", 7.109, 0.707, 4.439], ["Mo", 10.258, 0.707, 4.435], ["Mo", 0.808, 0.705, 4.433], ["Mo", 3.96, 0.706, 4.435], ["Mo", 5.535, 2.815, 5.147], ["Mo", 8.683, 2.815, 5.147], ["Mo", 11.834, 2.812, 5.137], ["Mo", 2.384, 2.812, 5.137], ["Mo", 3.96, 4.936, 5.842], ["Mo", 7.108, 4.938, 5.844], ["Mo", 10.257, 4.936, 5.842], ["Mo", 0.807, 4.934, 5.841], ["Mo", 11.833, -0.002, 6.551], ["Mo", 2.384, -0.003, 6.552], ["Mo", 8.68, 0.0, 6.566], ["Mo", 5.535, 0.0, 6.568], ["Mo", 0.806, 2.104, 7.256], ["Mo", 10.256, 2.11, 7.258], ["Mo", 3.959, 2.11, 7.259], ["Mo", 7.107, 2.115, 7.26], ["Mo", 11.832, 4.203, 7.924], ["Mo", 2.382, 4.204, 7.926], ["Mo", 8.681, 4.217, 7.952], ["Mo", 5.533, 4.217, 7.953], ["Mo", 10.244, 6.363, 8.653], ["Mo", 0.805, 6.35, 8.662], ["Mo", 3.969, 6.362, 8.656], ["Mo", 7.106, 6.363, 8.679], ["Mo", 11.836, 1.379, 9.382], ["Mo", 2.376, 1.379, 9.383], ["Mo", 8.678, 1.39, 9.399], ["Mo", 5.534, 1.39, 9.403], ["Mo", 10.27, 3.512, 10.021], ["Mo", 0.803, 3.503, 10.027], ["Mo", 3.941, 3.512, 10.022], ["Mo", 7.106, 3.535, 10.022], ["Mo", 11.812, 5.656, 10.636], ["Mo", 2.397, 5.655, 10.643], ["Mo", 8.736, 5.651, 10.766], ["Mo", 5.483, 5.649, 10.775], ["Mo", 10.213, 0.686, 11.662], ["Mo", 3.992, 0.681, 11.666], ["Mo", 7.1, 0.667, 11.674], ["Mo", 0.801, 0.637, 11.707], ["Mo", 11.835, 2.821, 12.045], ["Mo", 2.368, 2.825, 12.045], ["Mo", 8.684, 2.938, 12.04], ["Mo", 5.521, 2.941, 12.042], ["Cu", 0.791, 4.973, 12.498], ["Mo", 11.025, 5.458, 13.112], ["Mo", 3.15, 5.466, 13.127], ["Mo", 8.422, 5.39, 13.273], ["Mo", 5.748, 5.391, 13.288], ["Mo", 0.796, 3.002, 14.096], ["Mo", 10.202, 3.025, 14.092], ["Mo", 3.992, 3.026, 14.091], ["Mo", 7.096, 2.96, 14.106], ["Mo", 11.825, 0.81, 14.545], ["Mo", 2.364, 0.811, 14.547], ["Mo", 8.683, 0.819, 14.539], ["Mo", 5.507, 0.821, 14.541], ["Mo", 0.792, 5.821, 15.17], ["Mo", 10.213, 5.811, 15.473], ["Mo", 3.973, 5.812, 15.482], ["Mo", 7.095, 5.815, 15.525], ["Mo", 11.815, 3.708, 16.078], ["Mo", 2.374, 3.709, 16.08], ["Mo", 8.652, 3.676, 16.13], ["Mo", 5.537, 3.677, 16.132], ["Mo", 0.792, 1.546, 16.732], ["Mo", 10.252, 1.558, 16.768], ["Mo", 3.936, 1.56, 16.77], ["Mo", 7.094, 1.553, 16.796], ["Mo", 11.841, 6.521, 17.456], ["Mo", 2.345, 6.522, 17.457], ["Mo", 8.673, 6.517, 17.504], ["Mo", 5.515, 6.517, 17.505], ["Mo", 0.792, 4.401, 18.147], ["Mo", 10.251, 4.383, 18.205], ["Mo", 3.935, 4.382, 18.208], ["Mo", 7.093, 4.375, 18.242], ["Mo", 11.824, 2.283, 18.869], ["Mo", 2.361, 2.283, 18.87], ["Mo", 8.673, 2.275, 18.901], ["Mo", 5.513, 2.275, 18.902], ["Mo", 0.791, 0.169, 19.571], ["Mo", 10.255, 0.17, 19.592], ["Mo", 3.93, 0.17, 19.593], ["Mo", 7.093, 0.164, 19.611], ["Mo", 5.512, 5.102, 20.313], ["Mo", 2.36, 5.103, 20.294], ["Mo", 11.824, 5.103, 20.293], ["Mo", 8.674, 5.102, 20.313], ["Mo", 7.092, 2.98, 21.016], ["Mo", 3.936, 2.982, 21.006], ["Mo", 0.79, 2.989, 20.989], ["Mo", 10.248, 2.982, 21.006], ["Mo", 8.67, 0.873, 21.717], ["Mo", 5.513, 0.873, 21.717], ["Mo", 2.361, 0.875, 21.704], ["Mo", 11.822, 0.875, 21.704], ["Mo", 10.246, 5.804, 22.414], ["Mo", 7.091, 5.801, 22.422], ["Mo", 3.937, 5.804, 22.414], ["Mo", 0.79, 5.806, 22.411]], "upper_crystal": {"fills_the_heights_above_A": 22.767, "vectors_A": [[-3.1508, 0.0, 0.0], [0.0, -7.0453, 0.0], [1.5754, -2.1136, 0.7045]], "atoms_A": [["Mo", 3.94, 0.167, 19.597]]}}, "run_times": ["r²SCAN relaxation between two leads, in our DFT code (189 atoms): 23 s on one H200.", "r²SCAN relaxation of a bicrystal and its third vector, in our DFT code (146 atoms): 21 s on one H100.", "r²SCAN relaxation of a bicrystal and its third vector, in our DFT code (146 atoms): 109 s on 32 vCPUs (Intel Xeon).", "r²SCAN relaxation between two leads, in our DFT code (189 atoms): 31 s on one H100.", "r²SCAN transmission in our DFT code (277 atoms): 506 s on one H100.", "PBEsol transmission in our DFT code, 2 runs (277 atoms): 583 to 618 s each on one H100.", "LAK transmission in our DFT code, 2 runs (277 atoms): 620 to 639 s each on one H100.", "r²SCAN transmission in our DFT code (277 atoms): 12,319 s on 32 vCPUs (Intel Xeon).", "transmission in our DFT code, with no result as it passed its time limit: 36,004 s on 32 vCPUs (Intel Xeon)."]}